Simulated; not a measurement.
{"formula": "Cs2PdF6", "space_group": "Fm-3m", "property": "orbital make-up of the electronic states", "method": {"name": "r²SCAN, with Löwdin's projections of the states", "program": "our DFT code", "known_error": "In our tests on 61 crystals, our DFT code and VASP agreed within 0.05 eV on a centre and 1 point on a share nine times in ten, but another choice of orbitals often changes a share by 10 to 60% of itself, and typically moves a centre by 0.1 eV, or by 0.3 for an early metal's d and 0.7 for a metal's p."}, "notes": ["Our DFT code projects the states on free atoms' orbitals, made orthogonal by Löwdin's method, and our own script averages over energy, so counts and shares are approximate.", "A shell's centre is the mean energy of the middle 80% of its filled states, over all its element's atoms, and its marks are the means around their 10% and 90% points. Its count includes its share of the bonds, so a formally empty shell has one too.", "What a shell has below the lowest energy that is counted, as in the 2s bands of N, O and F, is left out, so its count can be short.", "Energies are from the valence-band top, and states are counted down to −12 eV, or −17 for Cs 5p. A shell may have gaps between its marks, so its centre is a mean and needn't be a level. Weight in a distant band can pull a mark far out, and the centre too.", "The shares of the highest filled and the lowest empty state are means over any states that are degenerate with them. Those within 0.3 eV can differ, since a flatter band nearby can outweigh that state.", "The rest of the states lies in shells that aren't named, such as most elements' outer s, or in no orbital, as between the atoms. Most metals' empty p shells aren't projected on, so their neighbours' counts and shares take in part of that weight.", "The empty d shell of Cs isn't projected on, so the other atoms' shares take in part of that weight.", "These states are calculated without spin–orbit coupling, which would split Cs 5p.", "The remaining notes are on the crystal's structure and ground state.", "In our tests on compounds of Rh, Ir, Pd, Pt or Au with oxygen or a halogen, the gap in r²SCAN was typically 30 to 50% narrower than HSE06's, which may itself be too wide."], "caution": "The crystal's structure or ground state is in some doubt; see the notes after the results.", "values": {"filled_shells": {"Cs 5p": {"electrons_per_atom": 6.0, "centre_eV": -4.86, "lower_mark_eV": -5.4, "upper_mark_eV": -3.6}, "Pd 4d": {"electrons_per_atom": 7.6, "centre_eV": -3.16, "lower_mark_eV": -5.4, "upper_mark_eV": -0.1}, "F 2p": {"electrons_per_atom": 5.6, "centre_eV": -2.3, "lower_mark_eV": -4.8, "upper_mark_eV": -0.8}}, "shares_within_0.3_eV_of_the_valence_band_top_percent": {"F 2p": 53, "Pd 4d": 44, "the rest": 3}, "shares_within_0.3_eV_of_the_conduction_band_bottom_percent": {"Pd 4d": 50, "F 2p": 46, "the rest": 4}, "shares_of_the_highest_filled_state_percent": {"F 2p": 55, "Pd 4d": 40, "the rest": 4}, "shares_of_the_lowest_empty_state_percent": {"Pd 4d": 51, "F 2p": 44, "the rest": 5}}, "structure": {"cell": {"a": 9.012}, "sites": [["Cs", "8c", 0.25, 0.25, 0.25], ["Pd", "4a", 0, 0, 0], ["F", "24e", 0.213, 0, 0]], "relaxed_in": "r²SCAN", "starting_structure": "a measured one from the Crystallography Open Database"}, "ground_state": {"method": "r²SCAN", "program": "our DFT code", "energy_above_hull_meV_per_atom": 0, "magnetic_order": "none"}, "notes_on_the_results": {"notes": ["The highest energy at which Cs 5p holds most of the states is −4.56 eV, and the next band begins 0.10 eV above that.", "The remaining notes are on the crystal's structure and ground state.", "Only estimates put some other structures of this formula higher, so one may still be lower. They rest partly on a stored DFT result in our DFT code's r²SCAN+rVV10, shifted by a fit to the scale of our DFT code's r²SCAN, and partly on a structure that a learned potential relaxed, and DFT didn't."]}, "run_times": {"this_property": ["Our DFT code, r²SCAN single point with density of states (9 atoms, 5×5×5 k-mesh, 11×11×11 k-mesh for the density of states): 5 s on 16 vCPUs (AMD EPYC)."]}}